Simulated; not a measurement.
{"formula": "Ca2YNpO6", "space_group": "R3", "property": "relaxed structure and formation energy", "method": {"name": "r²SCAN", "program": "dft", "known_error": "On compounds of Pa to Cm in our tests, with or without rVV10, it missed over 50 measured formation enthalpies by 0.07 to 0.08 eV per atom and 147 volumes by 2.2% on average."}, "notes": ["A learned potential took the relaxation's first steps, and DFT finished it. No distortion of lower symmetry was looked for, except any that an order of spins or orbitals brings, so the crystal may be unstable against one.", "The values with spin–orbit coupling rest on a further run, with no atom moved and the spins started along c. All the others leave it out. With Pa to Cm we haven't tested the coupling's effect on the formation energy against measurement, and it can differ much between functionals and between programs.", "The hull is built from a list of measured and predicted phases of these elements, in the same method. Most of those were relaxed by a learned potential and then loosely by DFT, which in a few left the potential's cell as it was.", "In our tests the cohesive energies of 22 transition metals missed by 0.4 eV per atom on average, and a compound carries its elements' errors in proportion.", "In our tests the cohesive energies of Th to Cm missed by up to 1 eV per atom.", "A label such as Ca1 counts that element's sites, in the structure's order.", "The formation energy is relative to fcc Ca, hcp Y (ferromagnetic in r²SCAN, unlike the real metal; the moments lower that metal by about 40 meV per Y atom), α-Np and O₂ molecules.", "Our list of phases has no other structure of this formula, so none was compared.", "A partly filled 5f shell has several states in r²SCAN, and a calculation can end in one that is up to 0.1 eV per atom above the lowest, with another gap and another ranking of the magnetic orders.", "The moments on neptunium are the spins alone, without the orbital moment, which opposes the spin and is usually as large or larger. The real moments on neptunium, and their order, may be quite different, or they may vanish.", "Neptunium has no stable isotope, so this crystal is radioactive.", "With spin–orbit coupling a gap in r²SCAN is usually too narrow, so it needn't be nearer the real one than the gap without.", "r²SCAN can choose the wrong magnetic order, or give one to a crystal that really has none."], "caution": "Some of these results are doubtful; see the notes after them.", "structure": {"cell": {"a": 5.818, "c": 14.92}, "sites": [["Ca", "3a", 0, 0, 0], ["Ca", "3a", 0, 0, 0.4962], ["Y", "3a", 0, 0, 0.2189], ["Np", "3a", 0, 0, 0.7142], ["O", "9b", 0.0566, 0.3472, 0.7837], ["O", "9b", 0.0639, 0.6965, 0.2881]], "relaxed_in": "r²SCAN", "before_relaxation": {"source": "a calculated one from the Alexandria database", "space_group": "R3", "cell": {"a": 5.852, "c": 15.089}, "sites": [["Ca", "3a", 0, 0, 0], ["Ca", "3a", 0, 0, 0.4956], ["Y", "3a", 0, 0, 0.2182], ["Np", "3a", 0, 0, 0.713], ["O", "9b", 0.0565, 0.3451, 0.7834], ["O", "9b", 0.0646, 0.697, 0.288]]}}, "values": {"formation_energy_eV_per_atom": -3.458, "energy_above_hull_meV_per_atom": 50, "cohesive_energy_eV_per_atom": 6.43, "band_gap_eV": 1.14, "gap_is_direct": true, "least_direct_gap_eV": 1.14, "density_g_per_cm3": 5.72, "volume_Å3_per_atom": 14.58, "magnetic_order": "ferromagnetic", "kind_of_order_is_decided_in_this_method": false, "net_moment_μB_per_formula_unit": 2.0, "formation_energy_with_spin_orbit_eV_per_atom": -3.475, "band_gap_with_spin_orbit_eV": 0.95, "dimensions_of_bonding": 3, "is_polar": true, "nearest_neighbours_Å": {"Np–O": 2.14, "Y–O": 2.23, "Ca–O": 2.32}, "neighbours": {"Ca1": "6 O (3 at 2.32 and 3 at 2.47 Å) [CaO₆ octahedron, angles 76 to 112°]", "Ca2": "6 O (3 at 2.33 and 3 at 2.50 Å) [CaO₆ octahedron, angles 70 to 112°]", "Y": "6 O (3 at 2.23 and 3 at 2.32 Å) [YO₆ octahedron, angles 82 to 100°]", "Np": "6 O (3 at 2.14 and 3 at 2.16 Å) [NpO₆ octahedron, angles 83 to 99°]", "O1": "1 Np at 2.14 Å, 1 Y at 2.32 Å and 2 Ca at 2.33 and 2.47 Å", "O2": "1 Np at 2.16 Å, 1 Y at 2.23 Å and 2 Ca at 2.32 and 2.50 Å"}, "shortest_distances_of_other_pairs_Å": {"Ca–Np": 3.25, "Ca–Y": 3.27}, "lowest_mixture_of_other_formulas": [{"formula": "Ca3NpO6", "space_group": "R-3", "share_of_atoms": 0.5, "formation_energy_eV_per_atom": -3.33, "structure_is_by_analogy": true}, {"formula": "Y2O3", "space_group": "Ia-3", "share_of_atoms": 0.25, "formation_energy_eV_per_atom": -3.871, "structure_is_from": "the Materials Project"}, {"formula": "NpO2", "space_group": "Fm-3m", "share_of_atoms": 0.15, "formation_energy_eV_per_atom": -3.689, "structure_is_from": "the Materials Project"}, {"formula": "CaO", "space_group": "Fm-3m", "share_of_atoms": 0.1, "formation_energy_eV_per_atom": -3.219, "structure_is_from": "the Materials Project"}], "energy_above_that_mixture_meV_per_atom": 50}, "notes_on_the_results": {"notes": ["The lowest orders that were compared lie within 1 meV per magnetic atom of each other, so in this method the crystal would order only below about 10 K, if at all, unless other pairs of spins couple more strongly.", "Through its 6 O, Ca1 shares a face with 1 Y, edges with 3 Np, and corners with 6 Ca (Ca–O–Ca 119 to 122°) and 3 Y. Through its 6 O, Ca2 shares a face with 1 Np, edges with 3 Y, and corners with 6 Ca (Ca–O–Ca 119 to 122°) and 3 Np. Through its 6 O, Y shares a face with 1 Ca, edges with 3 Ca, and corners with 3 Ca and 6 Np. Through its 6 O, Np shares a face with 1 Ca, edges with 3 Ca, and corners with 3 Ca and 6 Y.", "The magnetic order is undecided, since the lowest states are too close to rank with confidence.", "A distortion to a lower symmetry strains the crystal by up to 0.4% and shifts atoms by up to 0.02 Å, which is averaged out in the structure that is given.", "The band gap is direct, at a point near k = (0.45, −0.09, 0.56). Both edges of the gap belong to the majority spin. The valence bands are as high at a point near k = (0.43, −0.14, 0.79), to within 0.01 eV. r²SCAN puts the filled 5f levels of neptunium too high and the empty ones too low, so the real gap may be much wider than r²SCAN's, as it was by 1.5 to 2 eV in our tests of three dioxides. Here k is in the reciprocal axes of the conventional cell."]}, "run_times": {"relaxation_and_ground_state": ["The learned potential PET-OMat, first guess at the structure, which DFT may not use (10 atoms): 13 s on 4 vCPUs (AMD EPYC).", "r²SCAN single point, 11 runs (10 atoms): from 17 s (5×5×5 k-mesh, light settings) to 3.1 min (98 k-points, spin-polarised, light settings) on 4 vCPUs (Intel Xeon), summing to 18 min.", "r²SCAN single point, 23 runs (spin-polarised): from 16 s (20 atoms, 40 k-points, light settings) to 4.6 min (20 atoms, 64 k-points, light settings) on 16 vCPUs (Intel Xeon), summing to 27 min.", "r²SCAN relaxation, 3 runs (spin-polarised): from 2.2 min (10 atoms, 320 k-points, 7 steps) to 6.6 min (20 atoms, 32 k-points, 7 steps) on 16 vCPUs (Intel Xeon), summing to 13 min.", "r²SCAN single point with band energies, 3 runs (10 atoms, 294 k-points, spin-polarised): from 98 s (bands at 62 k-points) to 2.5 min (bands at 232 k-points) on 16 vCPUs (Intel Xeon), summing to 6.0 min.", "r²SCAN single point with band energies (10 atoms, 48 k-points, bands at 20 k-points, spin-polarised): 87 s on 4 vCPUs (Intel Xeon).", "r²SCAN+SOC single point with band energies, 2 runs (10 atoms, 48 k-points): 71 s (bands at 20 k-points) and 8.4 min (with a search for the band edges over many further k-points) on 16 vCPUs (Intel Xeon).", "Together these used 16 vCPU-hours."]}}